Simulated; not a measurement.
{"formula": "KEuAsO4", "space_group": "P2_1/m", "property": "relaxed structure and formation energy", "method": {"name": "r²SCAN", "program": "dft", "known_error": "On oxides and halides in our tests, it missed measured formation enthalpies by 0.07 eV per atom and volumes by 1% on average. Its competing phases and elements may have used any of our builds. Put on one zero, their energies agreed within 0.13 meV per atom in nine of ten, but about one magnetic run in fifty ended in another state."}, "notes": ["The hull is built from a list of measured and predicted phases of these elements, in the same method. Most of those were relaxed by a learned potential and then loosely by DFT, which in a few left the potential's cell as it was.", "A label such as O1 counts that element's sites, in the structure's order.", "r²SCAN can make the volume of a compound of divalent Eu 5% too small.", "r²SCAN can choose the wrong magnetic order, or give one to a crystal that really has none."], "caution": "Some of these results are doubtful; see the notes after them.", "values": {"formation_energy_eV_per_atom": -2.195, "energy_above_hull_meV_per_atom": 96, "cohesive_energy_eV_per_atom": 4.66, "band_gap_eV": 0.08, "gap_is_direct": false, "least_direct_gap_eV": 0.16, "density_g_per_cm3": 4.49, "volume_Å3_per_atom": 17.43, "magnetic_order": "ferromagnetic", "kind_of_order_is_decided_in_this_method": false, "net_moment_μB_per_formula_unit": 7.0, "dimensions_of_bonding": 3, "is_polar": false, "nearest_neighbours_Å": {"As–O": 1.69, "Eu–O": 2.48, "K–O": 2.76}, "neighbours": {"K": "8 O at 2.76 to 3.17 Å", "Eu": "8 O (6 at 2.48 to 2.65 and 2 at 3.14 Å) [1 more O at 3.61 Å]", "As": "4 O (1 at 1.69 and 3 at 1.70 Å) [AsO₄ tetrahedron, angles 104 to 114°]", "O1": "1 As at 1.70 Å, 3 Eu (1 at 2.56 and 2 at 3.14 Å) and 1 K at 2.81 Å", "O2": "1 As at 1.69 Å, 1 Eu at 2.53 Å and 3 K (1 at 2.76 and 2 at 3.04 Å)", "O3": "1 As at 1.70 Å, 2 Eu at 2.48 and 2.65 Å and 2 K at 2.88 and 3.17 Å"}, "shortest_distances_of_other_pairs_Å": {"Eu–As": 3.13, "K–As": 3.49, "K–Eu": 3.66, "Eu–Eu": 3.83}, "lowest_mixture_of_other_formulas": [{"formula": "Eu2O(AsO4)", "space_group": "C2/c", "share_of_atoms": 0.305, "formation_energy_eV_per_atom": -2.647, "structure_is_by_analogy": true}, {"formula": "K3Eu(AsO4)2", "space_group": "P2_1/m", "share_of_atoms": 0.267, "formation_energy_eV_per_atom": -2.101, "structure_is_by_analogy": true}, {"formula": "K3AsO4", "space_group": "Pnma", "share_of_atoms": 0.229, "formation_energy_eV_per_atom": -1.88, "structure_is_by_analogy": true}, {"formula": "Eu5As4O12", "space_group": "P-1", "share_of_atoms": 0.2, "formation_energy_eV_per_atom": -2.471, "structure_is_from": "our own calculations"}], "energy_above_that_mixture_meV_per_atom": 96}, "structure": {"cell": {"a": 6.002, "b": 5.831, "c": 7.261, "beta": 106.23}, "sites": [["K", "2e", 0.1958, 0.25, 0.4276], ["Eu", "2e", 0.2841, 0.25, 0.9488], ["As", "2e", 0.7402, 0.25, 0.8162], ["O", "2e", 0.9076, 0.25, 0.0481], ["O", "2e", 0.9184, 0.25, 0.6727], ["O", "4f", 0.4422, 0.5205, 0.2164]], "relaxed_in": "r²SCAN", "before_relaxation": {"source": "a calculated one from the Open Quantum Materials Database", "space_group": "P2_1/m", "cell": {"a": 5.845, "b": 5.679, "c": 7.132, "beta": 107.05}, "sites": [["K", "2e", 0.1964, 0.25, 0.4317], ["Eu", "2e", 0.2822, 0.25, 0.9476], ["As", "2e", 0.7352, 0.25, 0.8161], ["O", "2e", 0.9139, 0.25, 0.0568], ["O", "2e", 0.9181, 0.25, 0.6677], ["O", "4f", 0.4571, 0.5132, 0.2159]]}}, "notes_on_the_results": {"notes": ["DFT reaches this structure both by itself and after a learned potential has taken the relaxation's first steps. No distortion of lower symmetry was looked for, except any that an order of spins or orbitals brings, so the crystal may be unstable against one.", "Through its 8 O, Eu shares edges with 4 Eu and 4 As, and corners with 2 Eu. Through its 4 O, As shares edges with 4 Eu. That count leaves out K.", "The formation energy is relative to bcc K, distorted bcc Eu (antiferromagnetic in r²SCAN), black As (not its usual form) and O₂ molecules.", "Another structure of this formula, one built by analogy with a form of KBaAsO₄, in space group Pnma, lies 66 meV per atom below the crystal. That structure has a formation energy of −2.261 eV per atom and 15.2 Å³ per atom, and is listed with 28 atoms in its primitive cell. On its own mesh of k-points, that structure's gap is zero in r²SCAN (a full calculation may find another magnetic order, and a gap that differs by about 1 eV).", "Going by its formulas, the lowest mixture of competing phases holds more trivalent Eu than the crystal does. r²SCAN binds that ion too weakly, and so puts the crystal too low against that mixture.", "The magnetic order is undecided, since the lowest states are too close to rank with confidence.", "The band gap runs from the top of the valence bands at the zone-boundary point k = (0, 0, 0.5) in the majority spin to the bottom of the conduction bands at Γ in the other. The least direct gap within one spin lies at Γ. r²SCAN puts europium's filled 4f states too high, so the real gap may be much wider than r²SCAN's. Here k is in the reciprocal axes of the conventional cell."]}, "run_times": {"relaxation_and_ground_state": ["The learned potential PET-OMat, first guess at the structure, which DFT may not use (14 atoms): 12 s on 4 vCPUs (Intel Xeon).", "r²SCAN single point, 2 runs (14 atoms, spin-polarised): 27 s (36 k-points) and 30 s (40 k-points) on 4 vCPUs (Intel Xeon).", "r²SCAN single point, 20 runs (spin-polarised): from 6 s (14 atoms, 120 k-points, light settings) to 94 s (28 atoms, 192 k-points) on 16 vCPUs, summing to 7.3 min.", "r²SCAN relaxation, 2 runs (14 atoms, spin-polarised): 16 s (72 k-points, 6 steps) and 20 s (160 k-points, 7 steps) on 16 vCPUs (AMD EPYC).", "r²SCAN single point with band energies, 2 runs (14 atoms, 384 k-points, spin-polarised): 43 s (bands at 31 k-points) and 82 s (bands at 272 k-points) on 16 vCPUs (Intel Xeon).", "Together these used 2.7 vCPU-hours."]}}